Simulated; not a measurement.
{"formula": "Ni12GaGe3", "space_group": "P4/mmm", "property": "Bader charges", "method": {"name": "r²SCAN, with Bader's analysis of the density", "program": "our DFT code", "known_error": "In our tests on over 100 crystals, our DFT code's and VASP's mean charges of an element differed by 0.01 e in the median, and by about 0.3 e at most, in perchlorates, where our DFT code's match a calculation with all the electrons."}, "notes": ["Sites are numbered by element in the order of the structure's list, and are given only where an element's atoms differ by 0.05 e or more.", "A Bader charge is not an oxidation state: in a salt it's usually smaller, and in an alloy it also counts how the atoms share the space.", "Our own script averages the atoms' charges, and gives any maximum of the density on a bond between two like atoms of a non-metal or metalloid to those atoms.", "Electrons between the atoms, as in an electride, count as an atom's unless the density has a maximum there."], "caution": "The crystal's structure or ground state is in some doubt; see the notes after the results.", "values": {"mean_charges_e": {"Ni": -0.09, "Ga": 0.46, "Ge": 0.22}, "charges_of_unlike_sites_e": {"Ni1": -0.14, "Ni2": -0.07, "Ni3": -0.08, "Ni4": -0.12, "Ni5": -0.07}, "mean_basin_volumes_Å3": {"Ni": 10.7, "Ga": 10.9, "Ge": 12.3}}, "structure": {"cell": {"a": 3.534, "c": 14.139}, "sites": [["Ni", "1a", 0, 0, 0], ["Ni", "1b", 0, 0, 0.5], ["Ni", "2g", 0, 0, 0.2509], ["Ni", "4i", 0, 0.5, 0.1256], ["Ni", "4i", 0, 0.5, 0.3751], ["Ga", "1c", 0.5, 0.5, 0], ["Ge", "1d", 0.5, 0.5, 0.5], ["Ge", "2h", 0.5, 0.5, 0.249]], "relaxed_in": "r²SCAN", "starting_structure": "a calculated one from the Alexandria database"}, "ground_state": {"method": "r²SCAN", "program": "our DFT code", "energy_above_hull_meV_per_atom": 0, "magnetic_order": "ferromagnetic", "kind_of_order_is_decided_in_this_method": false}, "notes_on_the_results": {"notes": ["The remaining notes are on the crystal's structure and ground state.", "The magnetic order is undecided, since the lowest states are too close to rank with confidence. DFT often gives a metal weak moments that the real one lacks, so this one's may not be real."]}, "run_times": {"this_property": ["Our DFT code, r²SCAN single point with Bader charges (16 atoms, 1,352 k-points, spin-polarised): 80 s on 16 vCPUs (AMD EPYC)."]}}